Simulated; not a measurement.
{"formula": "Ba2CdAs2", "space_group": "Cmc2_1", "property": "Seebeck coefficient against doping and temperature", "of": {"carriers": "electrons"}, "method": {"name": "Boltzmann equation at a constant relaxation time, on r²SCAN's bands with spin–orbit coupling and without rVV10", "program": "The DFT code and BoltzTraP2 26.3.1", "known_error": "In our tests on 18 doped crystals with gaps under 1 eV in r²SCAN, it missed 76 measured coefficients by 24 μV/K in the median, and nine in ten by under 100. Our checks add no k-points between the lines that a note describes, so a value can occasionally be off by several times what they show, above all where many bands cross near an edge, as in a supercell."}, "notes": ["Each mass is that of one parabolic band with as many electrons and the same conductivity or Seebeck coefficient. Those are of the electrons alone, and count the undoped crystal's own among them.", "The values without an axis are for grains of all orientations side by side.", "While one sign of carrier conducts, the coefficient depends on how the relaxation time changes with energy, and not on its length. The second set of values has scattering in proportion to the density of states, which in doped crystals missed measurements by more, nearly always falling short, and sometimes had the wrong sign.", "Doping only moves the Fermi level in the static crystal's bands, which is crude at 10²¹ per cm³. Phonon drag and polarons are left out, and whether the crystal can be so doped or so heated isn't calculated."], "caution": "Some of these results are doubtful; see the notes after them.", "structure": {"cell": {"a": 4.596, "b": 17.388, "c": 8.071}, "sites": [["Ba", "4a", 0, 0.0388, 0], ["Ba", "4a", 0, 0.204, 0.335], ["Cd", "4a", 0, 0.406, 0.1481], ["As", "4a", 0, 0.1715, 0.7277], ["As", "4a", 0, 0.4403, 0.8001]], "relaxed_in": "r²SCAN+rVV10", "starting_structure": "a measured one from the Crystallography Open Database"}, "values": {"net_doping_per_cm3": [1e+18, 1e+19, 1e+20, 1e+21], "seebeck_coefficient_microvolt_per_K": {"300 K": [-278, -113, -39, null], "600 K": [-377, -193, -83, null], "900 K": [-423, -262, -128, null]}, "seebeck_coefficient_with_scattering_by_density_of_states_microvolt_per_K": {"300 K": [-225, -66, 20, null], "600 K": [-310, -126, 7, null], "900 K": [-359, -176, -20, null]}, "seebeck_coefficient_by_axis_microvolt_per_K": {"a": {"300 K": [-278, -113, -60, null], "600 K": [-387, -207, -123, null], "900 K": [-433, -298, -177, null]}, "b": {"300 K": [-277, -110, -16, null], "600 K": [-367, -180, -39, null], "900 K": [-404, -231, -71, null]}, "c": {"300 K": [-281, -115, -40, null], "600 K": [-381, -197, -81, null], "900 K": [-435, -262, -119, null]}}, "conductivity_over_relaxation_time_1e18_per_ohm_m_s": {"300 K": [0.14, 1.3, 7.6, null], "600 K": [0.12, 1.1, 7.1, null], "900 K": [0.1, 0.9, 6.4, null]}, "conductivity_over_relaxation_time_by_axis_1e18_per_ohm_m_s": {"a": {"300 K": [0.11, 1.0, 7.1, null], "600 K": [0.095, 0.9, 7.3, null], "900 K": [0.093, 0.82, 7.3, null]}, "b": {"300 K": [0.17, 1.5, 7.3, null], "600 K": [0.14, 1.2, 6.2, null], "900 K": [0.11, 0.93, 5.1, null]}, "c": {"300 K": [0.14, 1.3, 8.4, null], "600 K": [0.12, 1.1, 7.7, null], "900 K": [0.1, 0.94, 6.7, null]}}, "undoped_seebeck_coefficient_microvolt_per_K": {"600 K": -326, "900 K": -236}, "undoped_seebeck_coefficient_with_scattering_by_density_of_states_microvolt_per_K": {"600 K": -626, "900 K": -430}, "undoped_seebeck_coefficient_by_axis_microvolt_per_K": {"a": {"600 K": -9, "900 K": -57}, "b": {"600 K": -476, "900 K": -317}, "c": {"600 K": -544, "900 K": -372}}, "undoped_conductivity_over_relaxation_time_1e18_per_ohm_m_s": {"600 K": 0.0013, "900 K": 0.031}, "undoped_conductivity_over_relaxation_time_by_axis_1e18_per_ohm_m_s": {"a": {"600 K": 0.0014, "900 K": 0.035}, "b": {"600 K": 0.0013, "900 K": 0.03}, "c": {"600 K": 0.0011, "900 K": 0.028}}, "undoped_carriers_of_each_sign_per_cm3": {"600 K": 8100000000000000.0, "900 K": 2.4e+17}, "fermi_level_above_the_conduction_band_bottom_eV": {"300 K": [-0.01, 0.08, 0.3, null], "600 K": [-0.1, 0.04, 0.27, null], "900 K": [-0.2, -0.02, 0.23, null]}, "conductivity_mass_in_electron_masses": {"300 K": [0.2, 0.22, 0.37, null], "600 K": [0.24, 0.26, 0.4, null], "900 K": [0.3, 0.31, 0.44, null]}, "seebeck_mass_in_electron_masses": {"300 K": [0.18, 0.19, 0.28, null], "600 K": [0.2, 0.21, 0.31, null], "900 K": [0.24, 0.25, 0.35, null]}, "highest_power_factor_over_relaxation_time_1e10_W_per_m_K2_s": {"300 K": 1.9, "600 K": 6.4, "900 K": 14}, "doping_at_that_power_factor_per_cm3": {"300 K": 2e+20, "600 K": 5e+20, "900 K": 6e+20}, "seebeck_coefficient_at_that_power_factor_microvolt_per_K": {"300 K": -39, "600 K": -56, "900 K": -80}, "with_a_coefficient_of_at_least_100_microvolt_per_K": {"highest_power_factor_over_relaxation_time_1e10_W_per_m_K2_s": {"300 K": 1.6, "600 K": 4.5, "900 K": 12}, "doping_at_that_power_factor_per_cm3": {"300 K": 7e+18, "600 K": 5e+19, "900 K": 3e+20}, "seebeck_coefficient_at_that_power_factor_microvolt_per_K": {"300 K": -138, "600 K": -101, "900 K": -101}}, "gap_of_these_bands_eV": 0.78}, "ground_state": {"method": "r²SCAN+rVV10", "program": "dft", "energy_above_hull_meV_per_atom": 0, "magnetic_order": "none"}, "notes_on_the_results": {"notes": ["The undoped crystal's own electrons and holes change the coefficient by 10 μV/K or more up to 10¹⁸ per cm³ at 900 K, and the second set's often at heavier doping and lower temperature too. Those values hang on the gap, and on giving electrons and holes the same relaxation time. r²SCAN usually makes a gap too narrow. HSE06 gives these bands a gap of 1.03 eV.", "The bands have a gap of 0.78 eV, against a gap of 0.82 eV without spin–orbit coupling.", "Within 0.3 eV of their bottom, the conduction bands have minima at Γ (one valley).", "The sums count the calculated bands' states within 1.2 eV of the band edges, with BoltzTraP2's limit on the Fermi function's argument (fd._FD_XMAX) set to 60. For the second set, our script finds the mean squared velocity at each energy in bins of 0.005 meV, on up to eight randomly shifted k-meshes.", "BoltzTraP2 interpolated the bands from 363 k-points that symmetry leaves distinct, and misses further points near the edges by about 1 meV. The crystal's lattice planes lie up to 8.7 Å apart, so each k-point near a band edge was put on a line of 16 across the zone, at right angles to those planes. As a check, the sums were repeated with lines of half as many, and with a Fourier series that is smoother from one line to the next, each time with other random shifts. That changes the given tables of Seebeck coefficients and conductivities by 1% or less, with a coefficient's size taken as at least 86 μV/K and at most 500.", "The undoped values hang on the gap, and the coefficient above all on the assumption that electrons and holes have the same relaxation time. At 600 K they hold only for a perfect crystal, since a real one's defects can outnumber so few carriers. At 300 K so few carriers cross the gap that they aren't given.", "A null Seebeck coefficient at one doping is where the Fermi level would lie over 0.5 eV beyond the gap, which wasn't calculated.", "The highest power factor is sought among the dopings of 10¹⁷ to 10²¹ per cm³ that give the coefficient the carriers' own sign, and leave the Fermi level within 0.5 eV of the gap. At 600 and 900 K it is still rising at one of those limits. At 300, 600 and 900 K its coefficient is under 100 μV/K in size, so the carriers' own conduction of heat would leave a poor thermoelectric.", "The remaining notes are on the crystal's structure and ground state.", "Learned potentials relaxed some other structures of this formula and put them higher, and DFT didn't calculate them, so one may still be lower.", "At its size, the gap in r²SCAN+rVV10 is typically 20 to 40% too narrow, by our tests, and can be under half the real one."]}, "run_times": {"this_property": ["r²SCAN single point, 2 runs (10 atoms): 15 s (36 k-points) and 31 s (144 k-points) on 4 vCPUs (AMD EPYC).", "r²SCAN single point with band energies (10 atoms, 80 k-points, bands at 102 k-points): 18 s on 16 vCPUs (AMD EPYC).", "r²SCAN single point with band energies (10 atoms, 80 k-points, bands at 4 k-points): 21 s on 4 vCPUs (AMD EPYC).", "r²SCAN+SOC single point with band energies, 4 runs (10 atoms, 60 k-points): from 17 s (bands at 4 k-points) to 51 s (bands at 61 k-points) on 16 vCPUs (AMD EPYC), summing to 2.1 min.", "r²SCAN+SOC single point with band energies, 2 runs (10 atoms, 60 k-points): 1.8 min (bands at 131 k-points) and 2.1 min (bands at 132 k-points) on 16 vCPUs (Intel Xeon).", "BoltzTraP2, band interpolation and Boltzmann transport, 3 runs (10 atoms, 20 bands): from 36 s to 72 s (both of those: 363 irreducible k-points) on 4 vCPUs (AMD EPYC), summing to 2.8 min.", "BoltzTraP2, band interpolation and search for valleys (10 atoms, 20 bands, 106 irreducible k-points): 7 s on 4 vCPUs (Intel Xeon).", "Together these used 2.0 vCPU-hours."]}}